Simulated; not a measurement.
{"property": "capture of carriers at a defect's level", "host": "α-Al₂O₃", "formula": "Al2O3", "space_group": "R-3c", "defect": "vanadium (V, which isn't a vacancy) on a site of Al", "symbol": "V_Al", "level": "(+1/0)", "series": ["Capture at the levels of V_Al in α-Al₂O₃", "Capture at the (+1/0) level of V_Al in α-Al₂O₃, alone and with a neighbouring defect", "Capture at the (+1/0) level of defects on a site of Al in α-Al₂O₃", "Capture at the (+1/0) level of V on a cation's site, in several hosts"], "method": "Every value is calculated by DFT, and not measured, in our plane-wave PAW DFT code. Each is under its method's name: the screened hybrid HSE06; DD-r²SCAN, which is r²SCAN with a share of 1/ε∞ = 0.322 of unscreened exact exchange; the middle-range hybrid HISS; or plain r²SCAN, whose gap is too narrow. The cell has 190 sites, on r²SCAN's lattice, with one mean-value k-point and smooth cutoffs centred on 510 eV (HSE06 and HISS) and 540 eV (DD-r²SCAN and r²SCAN). Each charge's start came from a search of many sites, shapes and spins in r²SCAN and HSE06. HSE06 relaxed those starts. To find two states that a downhill path joins, one charge's structure is then given the other charge and relaxed. Each method relaxed both states at those spins, and followed each along the line through the minima, with closed shells kept unpolarised. Lower electronic states were searched for at both minima's structures, and not at the other points. The points take a looser SCF tolerance than the default, which moved a test's energy by under 0.2 meV. Where the carrier leaves its orbital on the defect, the difference of the two curves is extended as a straight line. Levels have Kumagai and Oba's correction (Phys. Rev. B 89, 195205), and count from that method's own band edges. The ions beyond the cell are added, as a second vibration that a point charge displaces, to the relaxation energies, Huang–Rhys factors, light, barriers and cross-sections. Cross-sections follow Alkauskas, Yan and Van de Walle (Phys. Rev. B 90, 075202), on each method's anharmonic curves. All take HSE06's electron–phonon coupling with the bands within 26 meV of the edge, uncorrected for the cell's charge, and a point charge's Sommerfeld factor at HSE06's harmonic mean mass. That analysis is by our own code. There is no spin–orbit coupling, dispersion term, vibrational entropy or narrowing of the gap by vibrations.", "lab_check": {"result": "This kind missed most of the marks that were set before it was compared with measurements. Only its levels passed. The figures are HSE06's, mostly for Si, Ge and GaN, and no gate oxide or silicon nitride was checked.", "levels": "Passed in HSE06 and DD-r²SCAN, and missed in the other two. 55 of 57 were found, and missed by 0.13 eV on average (10% of the gap), and by up to 0.67. DD-r²SCAN's missed by 0.13, HISS's by 0.18 and r²SCAN's by 0.28. Differences within a host missed by 0.14 eV, which is 90% of their mean size, though those over 0.2 eV had the right sign in 93% of pairs. The only three in oxides (Ga₂O₃ and ZnO) were all about 0.4 eV too shallow (34 to 71% of their depth). HSE06's gaps of GaN and AlN are 8% too narrow, and the other hybrids' 5 to 16% too wide. Oxides' gaps may be further off.", "relaxation_energies": "Missed. 20 were too large by 0.17 eV on average (53% of the measured mean), as an offset and not a factor, and the other hybrids' were larger still. In GaN about 0.07 eV of that comes from how the measured ones are defined. Changes within a host were good to 28%, and those over 0.1 eV had the right sign in 96% of pairs. Ten phonon energies were 37% too low, largely as they leave out the ions beyond the cell.", "light": "Missed. All 16 energies were too low, by 0.45 eV on average (17%; DD-r²SCAN's missed by 12% and HISS's by 11%) and by up to 1.3 in ZnO, though changes over 0.2 eV within a host all had the right sign. Ten widths in GaN were within 11% on average, but their order was unreliable.", "cross_sections": "Missed badly. 30 of 44 got a value. The 16 that release under three times their relaxation energy were off by a median factor of 10, and by up to 10⁵. The other 14 were off by a median factor of about 6,000, and by up to 10¹⁰ or more, nearly all too low, as were all 7 at attractive centres.", "barriers": "Missed. The cross-sections' own had a value for only 11, which missed by 0.02 eV on average, or as much as their size. Of the 16 classical barriers on the curves, 8 were under 0.1 eV, and the rest were 0.12 to 2.3 eV. So a high barrier or a small cross-section here doesn't show that the real capture is slow."}, "known_error": "A random sample, of 69 levels of 25 defects, was repeated in HSE06 in a cell about twice as large, at one k-point. In gaps over 2 eV the levels moved by 0.3% of the gap on average, the relaxation energies by 1.5% of their mean and the barriers by 5% of theirs. In narrower gaps those were 1.3%, 7% and 27%, the last mostly in a few cases. Cross-sections typically moved under twofold, but at worst by over 10⁵ (in Ge). By the later, fuller set of those repeats, about one in nine distances between the minima, and one in seven Huang–Rhys factors, moved by 10% or more. Searching 26 crossings in all coordinates changed their barriers by about 20% of their mean, and lowered 5 by over 0.1 eV. In a small cell, VASP's HSE06 repeated 172 sums of the two relaxation energies to 0.3% of their mean in the wider gaps, and to 0.5% in the narrower. In one more it ended in another electronic state, and was 55% higher. A barrier that rests on an extended curve is rough. Searching 47 defects again, with three times the random moves, found a state that was over 0.1 eV lower at 5 of their 154 stable charges (3%), all in oxides.", "definitions": "Q is the mass-weighted distance along the straight line from the higher charge's minimum (x = 0) to the lower's (x = 1). A charge's relaxation energy is its energy at the other's structure above its own minimum. Its phonon energy is from the cell's curvature along Q about that minimum, and its Huang–Rhys factor counts the phonons in its relaxation. A barrier on the curves is the least classical energy at which the two states meet, with the carrier at its band's edge. Tunnelling or a crossing off the line can make a real activation energy far lower, and a repulsive centre's field adds to it. Marcus's is (released − λ)²/4λ, for the mean relaxation energy λ, where the two are within twofold. A capture is inverted if it releases more than the final charge's relaxation energy. Light's energies are vertical ones, between the level and that band's edge. They're given where they lie in the gap and both charges keep the carrier on the defect, and don't show that it glows. A width is at half height, for a Gaussian. It takes one vibration along the line for all those in the cell, and so is narrower than they would give wherever soft and stiff ones both take part. A cross-section is for direct capture by many phonons alone, into one final structure, and is the coefficient over √(3kT/m), with the density-of-states mass. It leaves out capture through excited or hydrogen-like states, other vibrations, Auger capture and light, so a real one can be far larger. The carrier is taken to be in its band, though many oxides trap holes by themselves. A host's atom between the sites, with an empty site beside it, has sometimes just swung aside by about 1 Å, with its bonds whole. A small v is a vacancy.", "band_gap_eV": {"HSE06": 8.11, "DD-r²SCAN": 10.15, "HISS": 9.45, "r²SCAN": 7.15}, "level_above_valence_band_eV": {"HSE06": 2.68, "DD-r²SCAN": 3.23, "HISS": 2.87, "r²SCAN": 2.24}, "distance_between_the_minima_u½Å": {"HSE06": 1.1, "DD-r²SCAN": 1.14, "HISS": 1.12, "r²SCAN": 1.06}, "longest_move_of_an_atom_Å": {"HSE06": 0.14, "DD-r²SCAN": 0.14, "HISS": 0.14, "r²SCAN": 0.13}, "part_of_each_relaxation_energy_from_ions_beyond_the_cell_eV": 0.39, "states": [{"charge": 1, "net_spin_μB": 1, "structure_in_HSE06": "One V lies on a 6-fold site of Al, with 6 O at 1.79 to 2.00 Å.", "relaxation_energy_eV": {"HSE06": 1.19, "DD-r²SCAN": 1.27, "HISS": 1.28, "r²SCAN": 1.1}, "phonon_energy_meV": {"HSE06": 77, "DD-r²SCAN": 79, "HISS": 80, "r²SCAN": 75}, "Huang_Rhys_factor": {"HSE06": 14.0, "DD-r²SCAN": 15.0, "HISS": 15.0, "r²SCAN": 13.0}}, {"charge": 0, "net_spin_μB": 2, "structure_in_HSE06": "One V lies on a 6-fold site of Al, with 6 O at 1.94 to 2.03 Å.", "relaxation_energy_eV": {"HSE06": 1.28, "DD-r²SCAN": 1.38, "HISS": 1.37, "r²SCAN": 1.19}, "phonon_energy_meV": {"HSE06": 77, "DD-r²SCAN": 78, "HISS": 79, "r²SCAN": 76}, "Huang_Rhys_factor": {"HSE06": 15.0, "DD-r²SCAN": 16.0, "HISS": 16.0, "r²SCAN": 14.0}}], "electron_capture": {"reaction": "V_Al(+1) + e⁻ → V_Al(0)", "centre": "attractive", "energy_released_eV": {"HSE06": 5.44, "DD-r²SCAN": 6.92, "HISS": 6.57, "r²SCAN": 4.91}, "barrier_on_the_curves_eV": {"HSE06": "over 2.5", "DD-r²SCAN": "over 2.5", "HISS": "over 2.5", "r²SCAN": "over 2.5"}, "Marcus's_barrier_eV": {"HSE06": "over 2.5", "DD-r²SCAN": "over 2.5", "HISS": "over 2.5", "r²SCAN": "over 2.5"}, "emitted_light_eV": {"HSE06": 4.16, "DD-r²SCAN": 5.54, "HISS": 5.2, "r²SCAN": 3.72}, "its_width_at_0_K_eV": {"HSE06": 0.8, "DD-r²SCAN": 0.83, "HISS": 0.84, "r²SCAN": 0.77}, "absorbed_light_that_frees_the_carrier_eV": {"HSE06": 6.62, "DD-r²SCAN": 8.19, "HISS": 7.85, "r²SCAN": 6.01}, "doubts_on_the_cross_section": "In HSE06 the capture releases over three times its relaxation energy, where one vibration gives far too little, and other routes usually take over. The coupling is that of one of several orbitals of nearly the same energy, so the carrier's own may differ. An attractive centre often captures much faster through its hydrogen-like states.", "direct_multiphonon_cross_section_at_300_K_cm²": {"HSE06": "under 1e-24", "DD-r²SCAN": "under 1e-24", "HISS": "under 1e-24", "r²SCAN": "under 1e-24"}}, "hole_capture": {"reaction": "V_Al(0) + h⁺ → V_Al(+1)", "centre": "neutral", "energy_released_eV": {"HSE06": 2.68, "DD-r²SCAN": 3.23, "HISS": 2.87, "r²SCAN": 2.24}, "barrier_rests_on_an_extended_curve_in": "HSE06, DD-r²SCAN, HISS and r²SCAN", "Marcus's_barrier_eV": {"HSE06": 0.42, "DD-r²SCAN": 0.68, "HISS": 0.45, "r²SCAN": 0.26}, "emitted_light_eV": {"HSE06": 1.49, "DD-r²SCAN": 1.96, "HISS": 1.6, "r²SCAN": 1.14}, "its_width_at_0_K_eV": {"HSE06": 0.73, "DD-r²SCAN": 0.75, "HISS": 0.75, "r²SCAN": 0.7}, "absorbed_light_that_frees_the_carrier_eV": {"HSE06": 3.96, "DD-r²SCAN": 4.61, "HISS": 4.25, "r²SCAN": 3.43}, "doubts_on_the_cross_section": "With the coupling at V_Al(0) instead, HSE06 gives 6.1e-21 cm².", "direct_multiphonon_cross_section_at_300_K_cm²": {"HSE06": 2.7e-19, "DD-r²SCAN": 4.7e-21, "HISS": 1.7e-19, "r²SCAN": 3.2e-18}, "its_range_among_the_hybrids_in_decades": 1.8, "in_HSE06": {"coupling_eV_per_u½Å": 0.013, "coupling_taken_at": "V_Al(+1)", "Sommerfeld_factor_at_300_K": 1.0, "coefficient_at_300_K_cm³_per_s": 2.1e-12, "cross_section_cm²": {"150 K": 2.7e-19, "450 K": 4.3e-19}, "its_activation_energy_near_300_K_eV": 0.02}}, "agreement_between_methods": {"the_level_lies": {"in the gap's lower half": "HSE06, DD-r²SCAN, HISS and r²SCAN"}, "the_lower_barrier_on_the_curves_is": {"the hole's": "HSE06, DD-r²SCAN, HISS and r²SCAN"}, "the_electron's_capture_is": {"inverted": "HSE06, DD-r²SCAN, HISS and r²SCAN"}, "the_hole's_capture_is": {"inverted": "HSE06, DD-r²SCAN, HISS and r²SCAN"}, "range_of_λ_among_the_hybrids_as_percent_of_its_mean": 7}, "atoms_in_HSE06": {"orbital_that_takes_the_carrier": "By Löwdin's projections at x = 0.5 and one k-point, which can make like atoms differ, it has 82% on V1 (mostly d), and 0% on the half of the atoms that is furthest from the defect.", "bonds_and_near_distances_that_change_most_Å_from_+1_to_0": ["O1–V1 1.787 → 1.942", "O1–Al4 2.059 → 1.925", "O1–Al1 2.069 → 1.968", "O2–Al3 2.012 → 1.925", "Al2–O1 1.916 → 1.838", "O2–V1 1.875 → 1.942"], "columns": "atom | place at x = 0, in Å from the defect's middle | move to x = 1, in Å | moments at x = 0 and 1, in μB | Bader charges likewise", "nearest_atoms": ["V1 | 0.00 0.00 0.00 | -0.04 0.02 -0.01 | 0.91 1.76 | 2.29 1.98", "O1 | 1.58 0.09 -0.84 | 0.13 0.04 -0.03 | -0.02 0.03 | -1.44 -1.61", "O2 | -0.80 -1.48 -0.84 | -0.01 -0.07 -0.04 | 0.03 0.03 | -1.52 -1.61", "O3 | -0.96 1.40 -0.85 | -0.04 0.06 -0.02 | 0.03 0.03 | -1.54 -1.61", "O4 | 0.68 -1.27 1.34 | 0.02 -0.01 0.03 | 0.01 0.02 | -1.58 -1.64", "O5 | -1.48 0.03 1.33 | -0.04 0.00 0.04 | -0.01 0.02 | -1.59 -1.64", "O6 | 0.71 1.29 1.35 | 0.01 0.01 0.02 | 0.02 0.02 | -1.60 -1.64", "Al1 | 2.38 1.44 0.51 | -0.02 -0.04 -0.03 | 0.00 0.01 | 2.59 2.59", "Al2 | 2.36 -1.41 -1.73 | 0.00 0.04 0.03 | 0.00 0.01 | 2.59 2.59", "Al3 | -0.04 -2.76 -2.19 | -0.01 0.02 0.02 | 0.00 0.00 | 2.59 2.59", "Al4 | 2.37 1.42 -2.20 | -0.01 -0.03 0.03 | 0.00 0.00 | 2.59 2.59"]}, "curves_in_HSE06": {"columns": "x | Q in u½Å | the cell's energy in eV above its own minimum, of V_Al(+1) | of V_Al(0). Brackets mark a point that the curve leaves out, as one charge's electrons are changing their state there or before it, and a dash one that wasn't obtained.", "points": ["-1.62 | -1.77 | 2.622 | 6.660", "-1.21 | -1.33 | 1.417 | 4.633", "-0.82 | -0.89 | 0.614 | 3.034", "-0.41 | -0.45 | 0.150 | 1.789", "0.00 | 0.00 | 0.000 | 0.883", "0.25 | 0.27 | 0.053 | 0.492", "0.50 | 0.55 | 0.206 | 0.217", "0.75 | 0.82 | 0.454 | 0.054", "1.00 | 1.10 | 0.791 | 0.000", "1.40 | 1.54 | (1.502) | 0.138", "1.84 | 2.02 | – | 0.599", "2.28 | 2.50 | – | 1.401", "2.75 | 3.01 | – | 2.603"]}, "host_crystal": {"primitive_cell_Å": ["-4.7596 0.0000 0.0000", "2.3798 -4.1219 0.0000", "-2.3798 1.3740 4.3321"], "supercell_matrix": [[-2, -3, -1], [0, 2, -1], [3, 0, -1]], "nearest_image_Å": 12.7, "means_over_directions_in_r²SCAN": {"optical_permittivity": 3.1, "static_permittivity": 10.1, "mean_longitudinal_optical_phonon_meV": 108}, "masses_of_one_band_and_valley_in_HSE06": {"electron": {"density_of_states": 0.38, "harmonic_mean": 0.38}, "hole": {"density_of_states": 2.1, "harmonic_mean": 0.9}}}, "run_times": ["HSE06 relaxation and search for lower electronic states in our DFT code, 2 runs (190 atoms): 382 to 519 s each on 32 vCPUs (AMD EPYC).", "HSE06 relaxation and search for lower electronic states in our DFT code (190 atoms): 45 s on one H100.", "HSE06 in our DFT code: both charges' relaxations, the points of both curves, and the searches for lower electronic states (190 atoms): 271 s on one H100.", "HSE06 relaxation of the perfect supercell, and band edges in the primitive cell, in our DFT code (190 atoms): 22 s on one H200.", "HSE06 electron–phonon couplings with the band edges in our DFT code (190 atoms): 157 s on one H100.", "DD-r²SCAN in our DFT code: both charges' relaxations, the points of both curves, and the searches for lower electronic states (190 atoms): 377 s on one H100.", "DD-r²SCAN relaxation of the perfect supercell, and band edges in the primitive cell, in our DFT code (190 atoms): 14 s on one H200.", "HISS in our DFT code: both charges' relaxations, the points of both curves, and the searches for lower electronic states (190 atoms): 333 s on one H100.", "HISS relaxation of the perfect supercell, and band edges in the primitive cell, in our DFT code (190 atoms): 28 s on one H200.", "r²SCAN in our DFT code: both charges' relaxations, the points of both curves, and the searches for lower electronic states (190 atoms): 1,351 s on 32 vCPUs (AMD EPYC 9755).", "r²SCAN relaxation of the perfect supercell, and band edges in the primitive cell, in our DFT code (190 atoms): 12 s on 32 vCPUs (AMD EPYC)."]}